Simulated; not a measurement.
{"material": "amorphous Si₇₅C₁₈N₇ at 2.169 g/cm³", "family": "covalent amorphous films", "design": {"base": "Si", "second": "C", "second_percent": 18, "third": "N", "third_percent": 7, "fourth": null, "fourth_percent": 0, "packing": 88}, "nominal_atomic_percent": {"C": 18.0, "N": 7.0, "Si": 75.0}, "method": "One cell of this glass, which learned potentials quenched from the melt and DFT then relaxed. One cell's values scatter about the glass's. Springs hindered gas molecules from forming while it was hot, and where there is Si they also hinder any O from bonding to C or H. The density is an input. So fast a quench leaves far more dangling bonds than a real film has, and the composition may really crystallise or unmix. VASP then calculated the cells in r²SCAN+rVV10 at one k-point, without spin. A cell counts as relaxed if no force is over 0.15 eV/Å. A learned potential proposes how the ions follow a strain or a field, and directions in which it slides are pinned. That can leave one cell's modulus a fifth too high. The moduli are Voigt's averages, an upper bound. Neighbours are counted within 0.4 Å of the sum of their covalent radii but not across four-membered rings, and their means are over the atoms other than hydrogen. The mean bond length averages each kind of bond's median, and leaves out bonds to hydrogen. The formation energy is from the elements' crystals and molecules, whose runs had their own cutoff and k-meshes, with no correction. The electrons' responses are plain r²SCAN's. The spectrum is of independent electrons on a finer mesh, with the empty bands raised by HSE06's shift. The index is at 633 nm, from ε∞ in a finite field, with that spectrum's dispersion. A defect's absorption can pull a cell's index below √ε∞.", "check_against_measurements": {"summary": "Against measurements on deposited films, at their measured densities, this method's mean error, and its root-mean-square error in a change, were: Young's modulus 15% high and 31% (9 cases, and 4 with no value); index 31% high and 76% (10 cases, and 7 with no value); dielectric constant κ 4% low and 23% (13 cases, and 1 with no value). Over amorphous materials of all sorts, they were 1% high and 2% for 50 bond lengths, and 1% high and 13% for 53 coordination numbers. The index did no better than predicting no change. No formation energy or thermal conductivity was compared.", "properties": {"Young's modulus": {"bar": "missed, with an error in a change of 31%, against a bar of 22% and 143% for predicting no change", "least_change_taken_as_resolved": "37%"}, "dielectric constant κ": {"bar": "missed, with an error in a change of 23%, against a bar of 15% and 40% for predicting no change", "least_change_taken_as_resolved": "27%"}, "mean bond length": {"bar": "missed, with an error in a change of 2.7% among films, against a bar of 2% and 22% for predicting no change", "least_change_taken_as_resolved": "4%"}, "mean coordination number": {"bar": "missed, with an error in a change of 13% (15% among films), against a bar of 10% and 69% for predicting no change", "least_change_taken_as_resolved": "17%"}}, "failed": {"refractive index": "an error in a change of 76%, against a bar of 3.5% and 18% for predicting no change"}}, "atoms_in_the_cell": {"C": 18, "N": 8, "Si": 76}, "density_g_per_cm3": 2.169, "youngs_modulus_gpa": 115.513, "mean_coordination": 3.824, "mean_bond_length_angstrom": 2.156, "formation_energy_ev_per_atom": 0.161, "pressure_gpa": -5.765, "bulk_modulus_gpa": 58.071, "shear_modulus_gpa": 49.429, "hse06_gap_between_levels_at_gamma_ev": 0.175, "failures": ["It gave no response to a field. Its gap in r²SCAN is under 0.25 eV, which is too narrow for a finite field."], "structure_from_the_learned_potential": {"cubic_cell_side_angstrom": 12.354, "positions_angstrom": {"C": [[10.506, 11.018, 12.22], [11.961, 5.117, 1.83], [10.441, 11.888, 9.126], [9.635, 1.57, 11.28], [1.759, 2.097, 6.578], [5.113, 2.408, 0.903], [1.63, 9.214, 2.897], [10.76, 10.157, 2.992], [0.552, 12.005, 1.634], [12.174, 9.272, 9.989], [12.098, 2.459, 0.445], [7.195, 2.399, 3.139], [9.945, 0.743, 2.109], [9.305, 3.487, 1.392], [2.36, 3.754, 1.69], [4.88, 4.927, 2.929], [1.975, 6.299, 3.512], [0.239, 2.194, 3.516]], "N": [[0.594, 9.267, 0.432], [2.452, 1.342, 0.107], [0.142, 0.318, 11.012], [2.557, 3.908, 4.704], [10.277, 8.451, 12.283], [11.725, 7.474, 3.773], [8.996, 5.976, 0.727], [2.941, 1.123, 2.878]], "Si": [[8.168, 9.194, 9.897], [10.689, 1.261, 8.158], [1.568, 10.361, 1.4], [7.05, 3.9, 10.851], [1.589, 8.399, 10.156], [11.576, 4.768, 5.28], [3.424, 4.86, 5.955], [5.508, 4.716, 4.738], [3.026, 3.119, 7.665], [1.062, 3.066, 5.079], [5.441, 8.408, 0.599], [2.949, 4.677, 3.187], [11.991, 10.753, 8.81], [5.694, 11.195, 12.207], [5.791, 9.326, 10.704], [0.766, 0.898, 0.181], [7.937, 4.508, 0.593], [10.648, 1.696, 3.713], [2.959, 0.649, 6.142], [10.078, 5.108, 1.849], [4.172, 0.765, 4.127], [7.699, 1.951, 6.5], [9.797, 0.906, 5.906], [8.798, 11.114, 8.441], [10.263, 2.882, 10.0], [2.44, 7.564, 2.214], [8.703, 4.682, 9.275], [1.399, 7.646, 0.066], [3.163, 1.773, 10.911], [4.511, 0.962, 7.993], [7.091, 0.729, 8.496], [4.476, 6.406, 1.62], [11.888, 7.653, 9.001], [9.086, 9.727, 12.09], [8.409, 4.153, 7.036], [12.213, 5.789, 0.04], [9.486, 5.188, 4.158], [7.736, 1.634, 10.816], [3.403, 12.115, 9.696], [9.757, 10.89, 6.167], [6.404, 1.019, 0.362], [11.141, 7.071, 5.43], [0.336, 8.075, 6.763], [7.207, 9.855, 1.129], [11.578, 9.509, 11.779], [1.099, 12.345, 9.54], [3.049, 4.956, 0.26], [8.88, 3.168, 3.188], [12.091, 10.357, 6.503], [0.622, 1.708, 8.034], [1.631, 3.061, 9.65], [0.475, 3.395, 1.892], [1.506, 11.406, 5.245], [9.232, 9.854, 4.07], [7.859, 0.72, 2.306], [10.047, 6.781, 11.932], [4.025, 10.317, 1.201], [10.702, 0.014, 10.929], [2.745, 9.557, 4.402], [4.727, 3.413, 11.646], [4.752, 10.839, 3.492], [7.521, 5.719, 5.599], [0.148, 5.954, 3.417], [12.227, 3.653, 11.238], [10.955, 11.52, 1.725], [8.885, 7.505, 4.966], [3.541, 9.828, 10.226], [7.225, 10.887, 3.208], [6.085, 3.613, 2.021], [2.355, 7.151, 5.266], [1.265, 0.559, 3.197], [12.112, 9.012, 3.181], [10.213, 2.064, 0.686], [6.101, 2.307, 4.67], [9.546, 6.944, 9.636], [3.267, 2.088, 1.46]]}}, "structure_relaxed_by_dft": {"cubic_cell_side_angstrom": 12.354, "positions_angstrom": {"C": [[10.51, 11.022, 12.218], [11.963, 5.131, 1.825], [10.428, 11.885, 9.12], [9.639, 1.576, 11.267], [1.74, 2.119, 6.577], [5.118, 2.39, 0.911], [1.639, 9.228, 2.901], [10.77, 10.161, 2.994], [0.547, 12.013, 1.625], [12.195, 9.251, 9.981], [12.092, 2.463, 0.432], [7.202, 2.399, 3.15], [9.941, 0.749, 2.1], [9.294, 3.48, 1.39], [2.363, 3.76, 1.672], [4.901, 4.928, 2.925], [1.995, 6.297, 3.515], [0.236, 2.199, 3.508]], "N": [[0.615, 9.266, 0.423], [2.451, 1.347, 0.109], [0.138, 0.322, 11.002], [2.565, 3.903, 4.688], [10.297, 8.453, 12.284], [11.746, 7.486, 3.793], [8.999, 5.98, 0.737], [2.943, 1.125, 2.879]], "Si": [[8.151, 9.187, 9.914], [10.705, 1.246, 8.152], [1.561, 10.374, 1.396], [7.043, 3.878, 10.851], [1.625, 8.422, 10.157], [11.606, 4.764, 5.285], [3.414, 4.873, 5.939], [5.498, 4.697, 4.738], [2.984, 3.185, 7.673], [1.066, 3.07, 5.063], [5.394, 8.427, 0.639], [2.96, 4.67, 3.166], [11.983, 10.733, 8.81], [5.713, 11.188, 12.23], [5.781, 9.324, 10.726], [0.761, 0.903, 0.168], [7.936, 4.515, 0.597], [10.661, 1.686, 3.711], [2.954, 0.677, 6.144], [10.089, 5.091, 1.837], [4.162, 0.773, 4.133], [7.674, 1.899, 6.507], [9.807, 0.886, 5.898], [8.792, 11.088, 8.443], [10.272, 2.882, 9.979], [2.443, 7.569, 2.204], [8.715, 4.69, 9.302], [1.415, 7.619, 0.04], [3.16, 1.768, 10.909], [4.477, 1.0, 7.988], [7.08, 0.687, 8.519], [4.494, 6.384, 1.627], [11.895, 7.577, 9.054], [9.099, 9.722, 12.097], [8.204, 4.125, 7.105], [12.196, 5.803, 0.002], [9.513, 5.16, 4.198], [7.741, 1.622, 10.828], [3.373, 12.136, 9.681], [9.771, 10.853, 6.177], [6.408, 1.007, 0.359], [11.18, 7.056, 5.448], [0.338, 8.054, 6.799], [7.215, 9.824, 1.134], [11.596, 9.516, 11.77], [1.07, 12.34, 9.512], [3.036, 5.008, 0.195], [8.878, 3.172, 3.192], [12.109, 10.348, 6.502], [0.625, 1.739, 8.056], [1.633, 3.105, 9.67], [0.48, 3.398, 1.874], [1.527, 11.413, 5.264], [9.242, 9.861, 4.06], [7.866, 0.722, 2.289], [10.053, 6.785, 11.935], [4.017, 10.378, 1.224], [10.705, 0.009, 10.924], [2.766, 9.556, 4.424], [4.724, 3.429, 11.654], [4.763, 10.854, 3.507], [7.515, 5.696, 5.557], [0.163, 5.963, 3.406], [12.227, 3.665, 11.224], [10.959, 11.519, 1.718], [8.918, 7.473, 4.926], [3.542, 9.873, 10.251], [7.227, 10.887, 3.198], [6.086, 3.622, 2.0], [2.339, 7.133, 5.285], [1.259, 0.564, 3.186], [12.127, 9.022, 3.19], [10.215, 2.065, 0.678], [6.093, 2.291, 4.67], [9.506, 6.974, 9.64], [3.268, 2.098, 1.456]]}}, "run_times": ["melt and quenches on learned NEPs in LAMMPS, and an anneal on PET-MAD-S 1.6, 6 runs (98 to 102 atoms): 4,151 to 4,484 s each on 4 vCPUs (AMD EPYC).", "r²SCAN+rVV10 relaxation in VASP, 5 runs (98 to 102 atoms): 490 to 1,772 s each on 16 vCPUs (AMD EPYC).", "r²SCAN response to a field in VASP, with no result, 2 runs: 108 to 142 s each on 16 vCPUs (AMD EPYC).", "r²SCAN+rVV10 elastic constants in VASP, 5 runs (98 to 102 atoms): 1,219 to 2,018 s each on 16 vCPUs (AMD EPYC).", "HSE06 levels in VASP, 3 runs (98 to 102 atoms): 95 to 710 s each on 16 vCPUs (AMD EPYC).", "r²SCAN optical spectrum in VASP, 3 runs (98 to 102 atoms): 816 to 1,158 s each on 16 vCPUs (AMD EPYC).", "r²SCAN response to a field in VASP (102 atoms): 3,280 s on 16 vCPUs (AMD EPYC).", "r²SCAN+rVV10 force constants in VASP (102 atoms): 799 s on 16 vCPUs (AMD EPYC)."]}